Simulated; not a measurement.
{"formula": "CuInGeSe4", "space_group": "I-4", "property": "point defect", "of": {"defect": "Ge vacancy"}, "method": {"name": "r²SCAN+rVV10 supercell at one k-point, searched from several starting structures in PBEsol, corrected for its size, and set against HSE06's band edges", "program": "VASP 6.6.1, with our DFT code for the band edges and the permittivity, and pydefect 0.10.1 for the correction", "known_error": "This sort of defect wasn't checked systematically, but donors' levels deeper than 0.1 eV were 0.4 eV from measured ones on average, and anion vacancies' 0.6 eV; formation energies were 0.5 eV off for Schottky and Frenkel pairs, nearly all in halides, and a like calculation of neutral oxygen vacancies was 0.8 eV off."}, "notes": ["Charges from +2 to −4 were calculated, in a supercell of 56 atoms whose images lie 11.5 Å apart. There, at one mean-value k-point, away from Γ, VASP relaxed 37 defect structures with PBEsol, and then, with r²SCAN+rVV10, the best at each charge that the defect held. A relaxation stops, often at its first step in the second functional, once it is predicted to gain under 4 meV more in the first or 8 meV in the second, and that gain is counted. One that runs out of steps may have up to 50 meV left. The size correction (after Kumagai and Oba) uses a static permittivity of 10.7 to 11.8 by axis.", "The remaining notes are on the crystal's structure and ground state.", "r²SCAN+rVV10 puts Cu's and Ag's filled d levels too high, so such a compound's gap is typically 0.6 to 1.1 eV too narrow, and can close."], "caution": "Some of these results are doubtful; see the notes after them.", "structure": {"cell": {"a": 5.744, "c": 10.655}, "sites": [["Cu", "2a", 0, 0, 0], ["In", "2b", 0, 0, 0.5], ["Ge", "2c", 0, 0.5, 0.25], ["Se", "8g", 0.2372, 0.232, 0.137]], "relaxed_in": "r²SCAN+rVV10", "starting_structure": "a calculated one from the Materials Project"}, "values": {"stable_charges": null, "transition_levels": null, "formation_energy_with_fermi_level_at_valence_band_top_eV": null, "formation_energy_with_fermi_level_in_mid_gap_eV": null}, "ground_state": {"method": "r²SCAN+rVV10", "program": "our DFT code", "energy_above_hull_meV_per_atom": 0, "magnetic_order": "none"}, "notes_on_the_results": {"notes": ["The band edges are HSE06's, by our DFT code, 1.7 eV apart. Aligned by the mean electrostatic potential, HSE06's valence-band top lies 0.46 eV below r²SCAN+rVV10's, and its conduction-band bottom 0.23 eV above r²SCAN+rVV10's, whose gap is 1.05 eV with the supercell's settings. Unless it is said below, a deep level stays put while those edges move, so its depth changes by that edge's shift.", "The defect's levels aren't settled, since at a charge of −4 the whole cell rearranged. Started from the same rearrangement, the perfect supercell gains nothing that matters in PBEsol, so the rearrangement is the defect's own, and reaches too far for this cell.", "The study goes on without counting those runs of the defect, so none of the numbers below is settled. As the Fermi level rises through the gap, the defect's charge goes from 0 to −1, then −2. (0/−1) lies 1.31 eV above the valence-band top and 0.43 eV below the conduction-band bottom. (−1/−2) lies 1.32 eV above the valence-band top and 0.42 eV below the conduction-band bottom.", "At a charge of −2, its 4 nearest Se (at first 2.38 Å away) move by up to 0.4 Å outwards and 0.8 Å inwards, and two Se have formed a bond of 2.48 Å. At a charge of −1, with one unpaired electron and 72% of the atoms' spin on two Se, its 4 nearest Se (at first 2.38 Å away) move by 0.3 to 0.6 Å inwards, and two Se have formed a bond of 2.48 Å. At a charge of 0, its 4 nearest Se (at first 2.38 Å away) move about 0.5 Å inwards, and 4 atoms have between them formed 2 Se–Se bonds of 2.47 Å.", "Formation energy, not settled: 1.36 eV with the Fermi level in mid-gap (1.36 eV at the valence-band top and 0.51 eV at the conduction-band bottom), under the conditions of growth that favour the defect most, with a chemical potential, counted from the element at 0 K, of −0.94 eV for Ge, in equilibrium with elemental Se, solid Cu₃GeSe₄ from OQMD and solid CuIn₅Se₈ (structure by analogy). Under the conditions that favour it least, it costs 0.27 eV more.", "At a charge of −1 the defect can capture a hole from the valence-band top, which frees 1.31 eV. Its luminescence isn't settled, since its levels aren't, so these numbers are only for information. The atoms then move, by 6.5 amu^½ Å in mass-weighted distance, and give 0.53 eV to phonons, so the emission peaks at 0.78 eV. Of that relaxation, 0.04 eV is the correction for the cell's size, mostly for the ions' polarisation beyond it. The motion and its forces are only those within the cell. By the forces that set off that motion, the phonons' mean energy is 10 meV, and so the Huang–Rhys factor is 54. That makes the band 0.17 eV wide at half its height in the cold, and 0.39 eV at 300 K. The two states' parabolas cross 0.28 eV up, which is the classical barrier to capture without light. Any error in HSE06's gap passes into these energies.", "At a charge of −4 at least one starting structure didn't settle, or rearranged the whole cell, and is left out. At a charge of −2 or above, the vacancy's holes can bond the anions around it in many ways. So further starting structures brought those anions together, or moved one towards the empty site. The most promising new structures, if any, were also relaxed in r²SCAN+rVV10, and count where it finds them clearly lower. A still lower one isn't ruled out.", "These further numbers aren't settled. Another state at a charge of −4 isn't counted, since the whole cell rearranged. If it is counted, then by r²SCAN+rVV10's own states, at +2, +1, 0, −1, −2, −3 and −4, the uncounted state at a charge of −4 misses being stable by 0.13 eV.", "Another form of this crystal is 2 meV per atom lower, so this one may be unstable to a distortion that this supercell can't hold."]}, "run_times": {"this_property": ["Our DFT code, r²SCAN single point, 2 runs (7 atoms): 8 s (4×4×4 k-mesh) and 12 s (245 k-points) on 4 vCPUs (AMD EPYC).", "Our DFT code, r²SCAN single point with band energies, 3 runs (7 atoms): from 7 s (4×4×4 k-mesh, bands at 3 k-points) to 14 s (4×4×4 k-mesh, bands at 62 k-points) on 4 vCPUs (AMD EPYC), summing to 28 s.", "Our DFT code, HSE06 single point with band energies (7 atoms, 5×5×5 k-mesh, bands at 2 k-points): 84 s on 16 vCPUs (AMD EPYC).", "Our DFT code, r²SCAN DFPT Γ-point phonons, permittivity and Born charges with their ground state (7 atoms, 128 k-points, 9×9×9 k-mesh for the density and further k-points of its own for the field's response): 6.8 min on 4 vCPUs (Intel Xeon 6975P-C).", "pydefect, finite-size charge corrections, 40 runs: 2 to 5 s each on 4 vCPUs, summing to 1.7 min.", "Its runs, timed or not, include those on the perfect crystal, and any on an element, but not those behind its hull of competing phases."]}}